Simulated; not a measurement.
{"formula": "Rh2PtGa2", "space_group": "P-3m1", "property": "optical response and colour of a metal", "method": {"name": "r²SCAN", "program": "dft", "known_error": "In our tests on 21 metals, its reflectance near 633 nm missed the measured one by 4 percentage points in the median, but by 19 to 28 in copper, TiN and AuAl₂, and in an earlier test by 38 in VN."}, "notes": ["The spectrum is that of independent particles, without local fields or spin–orbit coupling. The free electrons' damping isn't calculated, but taken as 0.1 eV. The transitions between bands are smeared by 0.1 eV, and their lifetimes, which would smooth peaks and dips, are left out.", "A reflectance is a flat surface's at normal incidence, and the colour is that of its mirror reflection in daylight. They and ε are means over polarisations. The film is free-standing and has that mean ε, and the sunlight is AM1.5G. The sphere is far smaller than the wavelength, and a value for a range is a mean over photon energy.", "The lowest plasmon is taken as the first energy at which ε₁ rises through zero with an ε₂ under 2, or under 5 if that zero is sharp. The strongest peak of energy loss can lie far higher. Over 8 eV ε₁ often grazes zero, so the plasmon can be many eV wide, and another zero could have counted. Its energy hasn't been tested against measurement."], "structure": {"cell": {"a": 4.142, "c": 5.13}, "sites": [["Rh", "2d", "1/3", "2/3", 0.3247], ["Pt", "1a", 0, 0, 0], ["Ga", "2d", "1/3", "2/3", 0.8033]], "relaxed_in": "r²SCAN", "starting_structure": "a calculated one from the Alexandria database"}, "values": {"unscreened_plasma_energy_of_free_electrons_eV": 6.23, "least_unscreened_plasma_energy_over_polarisations_eV": 5.81, "polarisation_of_plasmon_and_onset": "none, as they are those of the mean ε", "lowest_plasmon_eV": 19.85, "interband_onset_eV": null, "reflectance_percent": {"450 nm": 51, "550 nm": 54, "633 nm": 55, "650 nm": 56}, "permittivity_at_633_nm": {"ε1": -2.9, "ε2": 17}, "interband_ε2": {"0.5 eV": 37, "0.75 eV": 26, "1 eV": 18, "1.25 eV": 16, "1.5 eV": 17, "2 eV": 17, "3 eV": 11, "5 eV": 6.7}, "plasmonic_quality_−ε1/ε2_at_633_nm": 0.17, "colour_CIELAB": {"L*": 78, "a*": -1, "b*": 2, "C*": 3}, "sunlight_absorbed_by_an_opaque_piece_percent": 38, "daylight_through_a_10_nm_film_percent": 26, "width_of_hyperbolic_range_eV": 0.0, "absorption_of_a_small_sphere_in_water_um2_per_um3": {"400 to 700 nm": 18, "700 to 1350 nm": 6.6}, "mean_interband_ε2_from_800_to_2500_nm": 21}, "ground_state": {"method": "r²SCAN", "program": "dft", "energy_above_hull_meV_per_atom": 83, "magnetic_order": "none"}, "notes_on_the_results": {"notes": ["The free electrons' plasma energy is 6.23 eV (6.4 across c and 5.8 along c). The mean ε₁ first rises through zero at 5.47 eV, but with an ε₂ of 5.9 that is too damped to count as a plasmon. The lowest zero that is sharp, or has little loss, is the plasmon at 19.85 eV.", "The mean ε₂ of the transitions between bands is already over 1 at 0.3 eV, the lowest energy that is looked at, so no onset is given. A clear window, in which it stays under 1 just above the plasmon, is looked for only where the plasmon lies under 5 eV.", "At 633 nm, depending on the polarisation, it reflects 54% across c and 56% along c, a contrast of 2 points.", "The absorption of a small sphere of it in water has no strong, clear peak between 0.5 and 5 eV, but rises to 70 μm² per μm³ by 5 eV. The sphere's plasmon needs ε₁ near −3.5 and a small ε₂.", "From 5.24 eV to 5.54 eV, ε₁ is negative for one polarisation and positive for another, and that is the widest of several such stretches. But to count as hyperbolic it has to be larger in size than ε₂ in both, and no such range is 0.05 eV wide. Within that stretch it comes nearest at 5.35 eV, where ε is −0.33 + 5.8i across c and 0.34 + 6.1i along c."]}, "run_times": {"this_property": ["r²SCAN single point with independent-particle optics (5 atoms, 972 k-points, 79 bands, k·p interpolation between the k-points): 74 s on 4 vCPUs (Intel Xeon)."]}}